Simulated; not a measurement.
{"material": "amorphous Sc₀.₇Zr₀.₃O₁.₆₅ on Si", "family": "amorphous insulators on silicon, germanium and other cubic channels", "design": {"channel": "Si", "host": "Sc", "guest": "Zr", "share": 0.3, "nitrogen": 0}, "what": "one periodic stack of amorphous Sc₀.₇Zr₀.₃O₁.₆₅ and Si(001), with two interfaces", "formula": "Sc30Zr13O87Si88", "method": "A stack is periodic, with two abrupt interfaces on Si(001), and has no native oxide, interlayer, hydrogen or fixed charge. The insulator has just enough extra anions to take the electrons of the faces' cut bonds. The insulator was melted and quenched between the faces by the learned potential PET-MAD, with every mass set to 25 u, under restraints that keep the channel whole, its back bonds free of anions, the anions apart and the film unpolarised. Then r²SCAN relaxed it for up to about eight steps at one k-point, with the channel's inner planes held, and lined up the two sides by the potentials at their atoms. The insulator's edges are medians over 6 cells of the glass alone, which PET-MAD quenched and r²SCAN relaxed. They are from PBE0 with 1/ε∞ of exact exchange, in one snapshot of PET-MAD's zero-point and 300 K vibrations. The channel's edges are HSE06's at r²SCAN's lattice, with the valence edge raised as spin–orbit coupling raises r²SCAN's. The code is our DFT code, but for the channel's lattice and spin–orbit shift and the glass's ε∞, which are VASP's.", "check_against_measurements": {"summary": "This method failed its check, against internal photoemission from one group on 12 channels and photoemission from seven groups on silicon. Between channels, a change in the insulator's conduction edge over the channel's valence edge was 0.68 eV off (root mean square), where 0.5 was allowed and predicting no change gives 0.70. A change of insulator was 0.69 eV off for electrons, against 0.64, and 0.87 for holes, against 0.92. Without silica, both were about twice as far off as predicting no change. Against internal photoemission, the conduction edges of insulators other than silica lay 0.5 eV too low on silicon, on average, and 0.5 eV too high on germanium. Barriers for holes were 0.7 eV too high on average, and Al₂O₃'s and HfO₂'s on silicon 0.9 to 2.3 eV too high. Nine of the alloy channels weren't compared, SiGe among them. The channel's gap, which the barrier for electrons subtracts, is unchecked, as are the density, the permittivity and the bonds.", "properties": {}}, "caveats": ["The potential feels no long-range field, and it sets where the ions near the interface end up, and so the interface's dipole. Melting eight pairs again in r²SCAN moved their mean barriers by up to 0.7 eV, and the standard errors leave that out.", "A stack has a gap if r²SCAN gives it over 0.3 eV at its one k-point. The others are averaged in, and the mean is unsound if they are the majority.", "By our own rule, a cell is partly crystallised if its cations' strongest Bragg peak is over half a perfect crystal's. Glassy ones have 0.15 to 0.4 of it, and some lie between.", "The hybrid's gaps of these glasses can miss those of real films by about 2 eV either way. Silica's is 9.9 eV against a measured 8.9 (Afanas'ev and Stesmans, 2000)."], "against_photoemission": "This very pair wasn't compared. In the check's Sc₂O₃ on Si, the insulator's conduction edge over the channel's valence edge is 0.33 eV below one group's measured value, and the barrier for holes is 0.51 eV above what follows from that group's gap of the insulator. This design may miss by another amount.", "this_stack": {"electron_barrier_ev": 1.199, "hole_barrier_ev": 3.505, "r2scan_gap_at_one_k_point_ev": 1.187}, "mean_of_all_stacks": {"electron_barrier_ev": 1.398, "hole_barrier_ev": 3.311, "percent_with_a_gap": 100.0}, "partly_crystallised": false, "strongest_bragg_peak_of_the_cations": 0.361, "mean_atom_of_the_channel_faces": {"bonds_to_insulator_anions": 2.0, "bonds_to_insulator_cations": 0.0, "bonds_along_the_face": 0.0, "share_with_under_four_bonds": 0.0}, "largest_force_left_ev_angstrom": 0.113, "quench_ps": 13.8, "structure_from_learned_potential": {"lattice_angstrom": [[10.88, 0.0, 0.0], [0.0, 10.88, 0.0], [0.0, 0.0, 31.001]], "sites_fractional": [["Si", 0.0216, 0.0259, 0.4336], ["Si", 0.236, 0.2183, 0.4427], ["Si", 0.9813, 0.4857, 0.4417], ["Si", 0.2627, 0.7743, 0.4422], ["Si", 0.4731, 0.9783, 0.4399], ["Si", 0.7708, 0.2799, 0.4411], ["Si", 0.5253, 0.5242, 0.4366], ["Si", 0.7487, 0.7163, 0.4433], ["Si", 0.132, 0.3753, 0.4012], ["Si", 0.372, 0.1183, 0.3933], ["Si", 0.1302, 0.8793, 0.3931], ["Si", 0.3746, 0.632, 0.3977], ["Si", 0.6266, 0.3766, 0.3937], ["Si", 0.8737, 0.1353, 0.3957], ["Si", 0.6324, 0.872, 0.402], ["Si", 0.8808, 0.6218, 0.3935], ["Si", 0.0042, 0.2567, 0.3525], ["Si", 0.2505, 0.0001, 0.3484], ["Si", 0.0026, 0.752, 0.3511], ["Si", 0.2514, 0.5014, 0.3541], ["Si", 0.4993, 0.2487, 0.3515], ["Si", 0.7492, 0.0005, 0.3541], ["Si", 0.5045, 0.7538, 0.3533], ["Si", 0.7521, 0.5003, 0.3499], ["Si", 0.125, 0.125, 0.3071], ["Si", 0.375, 0.375, 0.3071], ["Si", 0.125, 0.625, 0.3071], ["Si", 0.375, 0.875, 0.3071], ["Si", 0.625, 0.125, 0.3071], ["Si", 0.875, 0.375, 0.3071], ["Si", 0.625, 0.625, 0.3071], ["Si", 0.875, 0.875, 0.3071], ["Si", 0.0, 0.0, 0.2632], ["Si", 0.25, 0.25, 0.2632], ["Si", 0.0, 0.5, 0.2632], ["Si", 0.25, 0.75, 0.2632], ["Si", 0.5, 0.0, 0.2632], ["Si", 0.75, 0.25, 0.2632], ["Si", 0.5, 0.5, 0.2632], ["Si", 0.75, 0.75, 0.2632], ["Si", 0.125, 0.375, 0.2193], ["Si", 0.375, 0.125, 0.2193], ["Si", 0.125, 0.875, 0.2193], ["Si", 0.375, 0.625, 0.2193], ["Si", 0.625, 0.375, 0.2193], ["Si", 0.875, 0.125, 0.2193], ["Si", 0.625, 0.875, 0.2193], ["Si", 0.875, 0.625, 0.2193], ["Si", 0.0, 0.25, 0.1755], ["Si", 0.25, 0.0, 0.1755], ["Si", 0.0, 0.75, 0.1755], ["Si", 0.25, 0.5, 0.1755], ["Si", 0.5, 0.25, 0.1755], ["Si", 0.75, 0.0, 0.1755], ["Si", 0.5, 0.75, 0.1755], ["Si", 0.75, 0.5, 0.1755], ["Si", 0.125, 0.125, 0.1316], ["Si", 0.375, 0.375, 0.1316], ["Si", 0.125, 0.625, 0.1316], ["Si", 0.375, 0.875, 0.1316], ["Si", 0.625, 0.125, 0.1316], ["Si", 0.875, 0.375, 0.1316], ["Si", 0.625, 0.625, 0.1316], ["Si", 0.875, 0.875, 0.1316], ["Si", 0.0017, 0.0025, 0.0859], ["Si", 0.2476, 0.2493, 0.0881], ["Si", 0.9934, 0.5107, 0.0871], ["Si", 0.2493, 0.7487, 0.0866], ["Si", 0.4978, 0.0064, 0.0874], ["Si", 0.7518, 0.2489, 0.0848], ["Si", 0.5042, 0.5006, 0.0863], ["Si", 0.7462, 0.7532, 0.0853], ["Si", 0.1296, 0.3879, 0.0481], ["Si", 0.3712, 0.1281, 0.0421], ["Si", 0.1204, 0.8696, 0.0417], ["Si", 0.3866, 0.6347, 0.0426], ["Si", 0.6243, 0.3735, 0.0398], ["Si", 0.89, 0.1352, 0.0391], ["Si", 0.6275, 0.8926, 0.0426], ["Si", 0.87, 0.6319, 0.038], ["Si", 0.9987, 0.2972, 0.9979], ["Si", 0.2658, 0.977, 0.0008], ["Si", 0.974, 0.7788, 0.9917], ["Si", 0.274, 0.4883, 0.0046], ["Si", 0.4708, 0.2731, 0.9965], ["Si", 0.7742, 0.9975, 0.9968], ["Si", 0.4856, 0.7874, 0.9985], ["Si", 0.7672, 0.4803, 0.9947], ["O", 0.0463, 0.4415, 0.7202], ["O", 0.1456, 0.3585, 0.54], ["Sc", 0.1417, 0.1589, 0.915], ["Zr", 0.8639, 0.1842, 0.6525], ["Zr", 0.6222, 0.7413, 0.5928], ["O", 0.5079, 0.2949, 0.5439], ["Sc", 0.5057, 0.2492, 0.483], ["O", 0.5523, 0.9177, 0.6999], ["O", 0.3669, 0.8748, 0.9807], ["O", 0.5651, 0.4479, 0.8045], ["O", 0.0773, 0.2956, 0.9521], ["O", 0.6946, 0.222, 0.616], ["Sc", 0.5438, 0.0864, 0.7323], ["Sc", 0.9648, 0.7283, 0.8818], ["O", 0.9165, 0.3734, 0.6485], ["O", 0.097, 0.8492, 0.8669], ["O", 0.2199, 0.1597, 0.7055], ["O", 0.9839, 0.7036, 0.6968], ["Zr", 0.8548, 0.5577, 0.5392], ["O", 0.7915, 0.8007, 0.8756], ["Sc", 0.2355, 0.8896, 0.9046], ["O", 0.2888, 0.5496, 0.8725], ["O", 0.7148, 0.1349, 0.698], ["O", 0.0032, 0.1541, 0.6101], ["Zr", 0.1646, 0.4599, 0.9069], ["O", 0.223, 0.297, 0.8807], ["Sc", 0.6197, 0.1393, 0.9099], ["O", 0.6895, 0.4805, 0.5349], ["O", 0.1642, 0.4062, 0.6355], ["O", 0.0104, 0.1057, 0.8803], ["Zr", 0.9527, 0.5044, 0.8143], ["O", 0.1061, 0.8828, 0.7419], ["Sc", 0.2419, 0.0088, 0.7429], ["Sc", 0.7296, 0.9072, 0.8222], ["O", 0.1808, 0.7253, 0.4833], ["O", 0.3145, 0.2484, 0.4864], ["O", 0.9471, 0.2039, 0.7145], ["O", 0.7227, 0.7082, 0.6542], ["Sc", 0.3075, 0.1667, 0.6478], ["O", 0.7025, 0.2472, 0.4868], ["O", 0.6022, 0.9734, 0.8752], ["Sc", 0.4472, 0.9751, 0.8374], ["O", 0.4369, 0.4657, 0.6911], ["O", 0.3841, 0.8191, 0.876], ["O", 0.0225, 0.5515, 0.5795], ["O", 0.0214, 0.7425, 0.9439], ["Sc", 0.4301, 0.4446, 0.7562], ["Zr", 0.1524, 0.8007, 0.6818], ["O", 0.5601, 0.7507, 0.9557], ["O", 0.5738, 0.6231, 0.8695], ["O", 0.8808, 0.3836, 0.9865], ["O", 0.0087, 0.5462, 0.4903], ["O", 0.5065, 0.2151, 0.9504], ["O", 0.5411, 0.8149, 0.8123], ["O", 0.3249, 0.502, 0.565], ["O", 0.8725, 0.3857, 0.4531], ["O", 0.3697, 0.8754, 0.4556], ["Sc", 0.8275, 0.0883, 0.7505], ["O", 0.2002, 0.6353, 0.6577], ["O", 0.768, 0.7677, 0.7835], ["O", 0.832, 0.5293, 0.7618], ["O", 0.7169, 0.5121, 0.9469], ["Zr", 0.938, 0.7939, 0.7584], ["O", 0.5573, 0.9115, 0.6072], ["O", 0.8335, 0.7176, 0.4875], ["O", 0.9066, 0.9654, 0.7994], ["O", 0.0774, 0.8952, 0.5496], ["Zr", 0.6187, 0.265, 0.8071], ["Zr", 0.1142, 0.0011, 0.597], ["O", 0.2033, 0.5401, 0.9623], ["O", 0.5176, 0.0671, 0.478], ["O", 0.8779, 0.3639, 0.5555], ["Sc", 0.5561, 0.3223, 0.6509], ["O", 0.2574, 0.9496, 0.6413], ["Zr", 0.0446, 0.5187, 0.6623], ["O", 0.5582, 0.4872, 0.6152], ["O", 0.0017, 0.6816, 0.8079], ["O", 0.469, 0.1678, 0.8388], ["O", 0.2619, 0.0389, 0.8651], ["O", 0.3826, 0.3172, 0.6221], ["O", 0.5254, 0.6851, 0.5459], ["O", 0.475, 0.4526, 0.479], ["O", 0.5101, 0.2609, 0.7529], ["O", 0.0263, 0.3426, 0.7992], ["O", 0.28, 0.3462, 0.7772], ["Sc", 0.8591, 0.8404, 0.6603], ["O", 0.797, 0.6992, 0.5732], ["Sc", 0.3131, 0.2924, 0.5567], ["Zr", 0.604, 0.5825, 0.6773], ["O", 0.7212, 0.0586, 0.9535], ["Sc", 0.0106, 0.805, 0.5006], ["Sc", 0.4722, 0.7931, 0.7512], ["O", 0.869, 0.8855, 0.9841], ["Sc", 0.1587, 0.5367, 0.5354], ["O", 0.4726, 0.6939, 0.642], ["Sc", 0.5066, 0.5079, 0.5445], ["Sc", 0.6177, 0.7919, 0.8989], ["Sc", 0.6741, 0.4694, 0.888], ["Sc", 0.8376, 0.3774, 0.7259], ["O", 0.3227, 0.8314, 0.7105], ["O", 0.7789, 0.2709, 0.7747], ["O", 0.9554, 0.9471, 0.4707], ["O", 0.3787, 0.6338, 0.7815], ["Sc", 0.7082, 0.3043, 0.5519], ["O", 0.8103, 0.0017, 0.6329], ["O", 0.6343, 0.6202, 0.4512], ["O", 0.4052, 0.9918, 0.7714], ["O", 0.1629, 0.1207, 0.7889], ["O", 0.2031, 0.0189, 0.9543], ["O", 0.4808, 0.1355, 0.6667], ["Zr", 0.4072, 0.6562, 0.8436], ["Sc", 0.2942, 0.2167, 0.8288], ["Sc", 0.0638, 0.0097, 0.8339], ["O", 0.8556, 0.9201, 0.7169], ["O", 0.3683, 0.3813, 0.986], ["Sc", 0.03, 0.3385, 0.589], ["O", 0.1239, 0.1221, 0.454], ["O", 0.6873, 0.4169, 0.6895], ["Sc", 0.3408, 0.5044, 0.6337], ["O", 0.6722, 0.2868, 0.8734], ["O", 0.0207, 0.5361, 0.8787], ["O", 0.6625, 0.0592, 0.7852], ["O", 0.0331, 0.883, 0.6406], ["O", 0.2437, 0.14, 0.5862], ["Sc", 0.6359, 0.0427, 0.6428], ["Zr", 0.1226, 0.2855, 0.748], ["Sc", 0.4275, 0.868, 0.6552], ["O", 0.5819, 0.6417, 0.7379], ["O", 0.7924, 0.5267, 0.8446], ["Sc", 0.6848, 0.6045, 0.7937]]}, "structure_after_r2scan": {"lattice_angstrom": [[10.88, 0.0, 0.0], [0.0, 10.88, 0.0], [0.0, 0.0, 31.001]], "sites_fractional": [["Si", 0.0211, 0.0173, 0.4349], ["Si", 0.232, 0.212, 0.4418], ["Si", 0.9776, 0.4808, 0.4426], ["Si", 0.2611, 0.7698, 0.4401], ["Si", 0.4707, 0.9707, 0.4401], ["Si", 0.7685, 0.276, 0.44], ["Si", 0.5234, 0.5175, 0.4356], ["Si", 0.7438, 0.7081, 0.4447], ["Si", 0.1298, 0.3717, 0.4021], ["Si", 0.3723, 0.1147, 0.3935], ["Si", 0.1288, 0.8763, 0.3924], ["Si", 0.374, 0.6278, 0.3972], ["Si", 0.6269, 0.3738, 0.3927], ["Si", 0.8741, 0.1295, 0.3968], ["Si", 0.6313, 0.8671, 0.4031], ["Si", 0.8797, 0.6199, 0.3947], ["Si", 0.0021, 0.2535, 0.3529], ["Si", 0.249, 0.9985, 0.3481], ["Si", 0.0005, 0.7497, 0.3509], ["Si", 0.2494, 0.4988, 0.3539], ["Si", 0.4976, 0.2467, 0.3511], ["Si", 0.7475, 0.9977, 0.3544], ["Si", 0.5038, 0.7515, 0.3533], ["Si", 0.7525, 0.4998, 0.3497], ["Si", 0.125, 0.125, 0.3071], ["Si", 0.375, 0.375, 0.3071], ["Si", 0.125, 0.625, 0.3071], ["Si", 0.375, 0.875, 0.3071], ["Si", 0.625, 0.125, 0.3071], ["Si", 0.875, 0.375, 0.3071], ["Si", 0.625, 0.625, 0.3071], ["Si", 0.875, 0.875, 0.3071], ["Si", 0.0, 0.0, 0.2632], ["Si", 0.25, 0.25, 0.2632], ["Si", 0.0, 0.5, 0.2632], ["Si", 0.25, 0.75, 0.2632], ["Si", 0.5, 0.0, 0.2632], ["Si", 0.75, 0.25, 0.2632], ["Si", 0.5, 0.5, 0.2632], ["Si", 0.75, 0.75, 0.2632], ["Si", 0.125, 0.375, 0.2193], ["Si", 0.375, 0.125, 0.2193], ["Si", 0.125, 0.875, 0.2193], ["Si", 0.375, 0.625, 0.2193], ["Si", 0.625, 0.375, 0.2193], ["Si", 0.875, 0.125, 0.2193], ["Si", 0.625, 0.875, 0.2193], ["Si", 0.875, 0.625, 0.2193], ["Si", 0.0, 0.25, 0.1755], ["Si", 0.25, 0.0, 0.1755], ["Si", 0.0, 0.75, 0.1755], ["Si", 0.25, 0.5, 0.1755], ["Si", 0.5, 0.25, 0.1755], ["Si", 0.75, 0.0, 0.1755], ["Si", 0.5, 0.75, 0.1755], ["Si", 0.75, 0.5, 0.1755], ["Si", 0.125, 0.125, 0.1316], ["Si", 0.375, 0.375, 0.1316], ["Si", 0.125, 0.625, 0.1316], ["Si", 0.375, 0.875, 0.1316], ["Si", 0.625, 0.125, 0.1316], ["Si", 0.875, 0.375, 0.1316], ["Si", 0.625, 0.625, 0.1316], ["Si", 0.875, 0.875, 0.1316], ["Si", 0.9998, 0.0027, 0.0863], ["Si", 0.2475, 0.2483, 0.0888], ["Si", 0.993, 0.51, 0.0869], ["Si", 0.2481, 0.7485, 0.0877], ["Si", 0.4979, 0.0056, 0.0875], ["Si", 0.751, 0.2482, 0.0853], ["Si", 0.5029, 0.5, 0.0869], ["Si", 0.7492, 0.7505, 0.0854], ["Si", 0.1255, 0.3825, 0.049], ["Si", 0.3678, 0.1261, 0.0423], ["Si", 0.1199, 0.8697, 0.0432], ["Si", 0.3797, 0.6303, 0.044], ["Si", 0.622, 0.3717, 0.0409], ["Si", 0.8841, 0.1307, 0.0389], ["Si", 0.6273, 0.8869, 0.044], ["Si", 0.8711, 0.6293, 0.0361], ["Si", 0.993, 0.2911, 0.9996], ["Si", 0.2638, 0.9735, 0.0015], ["Si", 0.9801, 0.7803, 0.9924], ["Si", 0.2675, 0.4841, 0.0057], ["Si", 0.467, 0.2722, 0.9986], ["Si", 0.7704, 0.9883, 0.9973], ["Si", 0.4822, 0.7811, 0.0027], ["Si", 0.7632, 0.4747, 0.9952], ["O", 0.0179, 0.4074, 0.7124], ["O", 0.1363, 0.3408, 0.5372], ["Sc", 0.1265, 0.142, 0.9146], ["Zr", 0.8402, 0.1535, 0.6525], ["Zr", 0.6046, 0.7032, 0.5967], ["O", 0.5015, 0.2782, 0.5419], ["Sc", 0.5004, 0.2358, 0.4799], ["O", 0.5178, 0.8943, 0.7012], ["O", 0.3696, 0.8735, 0.985], ["O", 0.5362, 0.4237, 0.8072], ["O", 0.0728, 0.2822, 0.9539], ["O", 0.6769, 0.1926, 0.6161], ["Sc", 0.5117, 0.0648, 0.7334], ["Sc", 0.943, 0.7127, 0.8825], ["O", 0.912, 0.3247, 0.6379], ["O", 0.0648, 0.836, 0.864], ["O", 0.1962, 0.1368, 0.7041], ["O", 0.9519, 0.6803, 0.7047], ["Zr", 0.8474, 0.5319, 0.5406], ["O", 0.7707, 0.7818, 0.8781], ["Sc", 0.1888, 0.8622, 0.9086], ["O", 0.2693, 0.5279, 0.8744], ["O", 0.6855, 0.1052, 0.6993], ["O", 0.9713, 0.1017, 0.6087], ["Zr", 0.1464, 0.4414, 0.9102], ["O", 0.1981, 0.2815, 0.8788], ["Sc", 0.5992, 0.1181, 0.9121], ["O", 0.683, 0.4538, 0.5382], ["O", 0.1586, 0.3579, 0.6321], ["O", 0.9864, 0.0926, 0.883], ["Zr", 0.9243, 0.4813, 0.8211], ["O", 0.079, 0.8523, 0.7488], ["Sc", 0.2093, 0.9843, 0.7428], ["Sc", 0.6984, 0.8896, 0.8248], ["O", 0.177, 0.7177, 0.4799], ["O", 0.3098, 0.2399, 0.4862], ["O", 0.9178, 0.1774, 0.7149], ["O", 0.7019, 0.684, 0.6595], ["Sc", 0.2851, 0.1497, 0.6462], ["O", 0.6976, 0.2339, 0.4845], ["O", 0.5725, 0.9484, 0.8779], ["Sc", 0.4111, 0.9535, 0.8405], ["O", 0.4251, 0.4314, 0.692], ["O", 0.3398, 0.8005, 0.8782], ["O", 0.0105, 0.5264, 0.5825], ["O", 0.0389, 0.7557, 0.9434], ["Sc", 0.4065, 0.4206, 0.7576], ["Zr", 0.1199, 0.7504, 0.6899], ["O", 0.552, 0.7338, 0.9599], ["O", 0.5474, 0.6055, 0.8717], ["O", 0.8783, 0.3798, 0.9859], ["O", 0.0048, 0.5393, 0.4924], ["O", 0.5026, 0.2156, 0.952], ["O", 0.5023, 0.7963, 0.814], ["O", 0.3166, 0.4775, 0.5653], ["O", 0.8654, 0.3845, 0.4553], ["O", 0.3657, 0.8703, 0.4559], ["Sc", 0.7967, 0.0655, 0.7515], ["O", 0.1797, 0.5967, 0.6591], ["O", 0.733, 0.7468, 0.7879], ["O", 0.8081, 0.5104, 0.7673], ["O", 0.7052, 0.5004, 0.9475], ["Zr", 0.9062, 0.7727, 0.7633], ["O", 0.5374, 0.8736, 0.6107], ["O", 0.8259, 0.7062, 0.4898], ["O", 0.8724, 0.9475, 0.8022], ["O", 0.0692, 0.8476, 0.5544], ["Zr", 0.591, 0.24, 0.8096], ["Zr", 0.1014, 0.9658, 0.5987], ["O", 0.1918, 0.5308, 0.9634], ["O", 0.513, 0.0551, 0.4799], ["O", 0.8752, 0.3315, 0.5516], ["Sc", 0.5445, 0.2933, 0.6513], ["O", 0.2585, 0.9499, 0.6355], ["Zr", 0.0335, 0.4691, 0.6512], ["O", 0.5477, 0.47, 0.6175], ["O", 0.9642, 0.6612, 0.8148], ["O", 0.4406, 0.1449, 0.8411], ["O", 0.227, 0.0255, 0.8645], ["O", 0.3796, 0.2913, 0.619], ["O", 0.5108, 0.6589, 0.5479], ["O", 0.4716, 0.4404, 0.4771], ["O", 0.4799, 0.2384, 0.7557], ["O", 0.9857, 0.3304, 0.7921], ["O", 0.2503, 0.328, 0.7763], ["Sc", 0.8418, 0.8121, 0.664], ["O", 0.7803, 0.6623, 0.5778], ["Sc", 0.3031, 0.2738, 0.5547], ["Zr", 0.59, 0.5522, 0.6814], ["O", 0.7088, 0.0426, 0.9539], ["Sc", 0.0073, 0.7841, 0.4988], ["Sc", 0.4405, 0.7667, 0.753], ["O", 0.8705, 0.8814, 0.9831], ["Sc", 0.1476, 0.5155, 0.5382], ["O", 0.4477, 0.6597, 0.6463], ["Sc", 0.4986, 0.4819, 0.5416], ["Sc", 0.6008, 0.7698, 0.9025], ["Sc", 0.6409, 0.4456, 0.8923], ["Sc", 0.8263, 0.3556, 0.7329], ["O", 0.2895, 0.809, 0.7108], ["O", 0.7503, 0.2441, 0.7768], ["O", 0.9622, 0.9381, 0.4737], ["O", 0.3469, 0.6164, 0.783], ["Sc", 0.703, 0.2753, 0.5501], ["O", 0.7844, 0.9677, 0.6367], ["O", 0.6298, 0.6119, 0.4537], ["O", 0.3693, 0.9724, 0.7732], ["O", 0.1291, 0.1044, 0.7873], ["O", 0.1966, 0.0058, 0.9545], ["O", 0.4604, 0.1193, 0.6683], ["Zr", 0.3791, 0.6419, 0.8455], ["Sc", 0.267, 0.1951, 0.8279], ["Sc", 0.0338, 0.999, 0.8348], ["O", 0.8277, 0.8945, 0.7203], ["O", 0.3656, 0.3807, 0.987], ["Sc", 0.0257, 0.2716, 0.5835], ["O", 0.1226, 0.1151, 0.4549], ["O", 0.6833, 0.3907, 0.6907], ["Sc", 0.3398, 0.4815, 0.6334], ["O", 0.6473, 0.2636, 0.8744], ["O", 0.9991, 0.5189, 0.8835], ["O", 0.6302, 0.0371, 0.7867], ["O", 0.0274, 0.8533, 0.6476], ["O", 0.1988, 0.1374, 0.5849], ["Sc", 0.6098, 0.0101, 0.6453], ["Zr", 0.0987, 0.2639, 0.7451], ["Sc", 0.3994, 0.8371, 0.6553], ["O", 0.5535, 0.612, 0.7415], ["O", 0.7615, 0.4974, 0.8493], ["Sc", 0.6584, 0.5783, 0.7976]]}, "definitions": "The barrier for holes is the channel's valence edge less the insulator's, and that for electrons is the insulator's conduction edge less the channel's. By our own rule, the glass's valence edge passes over one filled level for every 20 anions, which in oxides usually puts it 0.2 to 0.7 eV under the highest, and with nitrogen can put it further. Its conduction edge passes over up to as many empty levels that are spread over fewer than ten atoms.", "run_times": ["r²SCAN and HSE06 on the channel's crystal in our DFT code (8 atoms): 26 s on 16 vCPUs (Intel Xeon).", "melt, quench and vibrations of the glass with PET-MAD, 6 runs (106 atoms): 1,448 to 1,593 s each on 4 vCPUs (AMD EPYC, Intel Xeon).", "r²SCAN relaxation of the glass in our DFT code, 6 runs (106 atoms): 140 to 406 s each on 16 vCPUs (AMD EPYC, Intel Xeon).", "levels of the glass in our DFT code, once with HSE06 and twice with dielectric-dependent PBE0, 6 runs (106 atoms): 230 to 471 s each on 16 vCPUs (AMD EPYC, Intel Xeon).", "melt and quench of the insulator on the channel with PET-MAD, 10 runs (218 atoms): 555 to 1,508 s each on 16 vCPUs (AMD EPYC, Intel Xeon).", "r²SCAN relaxation of the stack in our DFT code, 10 runs (218 atoms): 106 to 323 s each on 16 vCPUs (AMD EPYC, Intel Xeon)."]}